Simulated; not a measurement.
{"formula": "SrSeO4", "space_group": "P2_1/c", "property": "the band gap in the modified Becke–Johnson potential, a semilocal stand-in for a hybrid", "method": {"name": "the mBJ potential, starting from the crystal as relaxed in r²SCAN", "program": "VASP 6.6.1", "run_in": "mBJ", "in_general": "Tran and Blaha's potential (2009) is made for gaps. It is self-consistent on the ground state's structure and magnetic order, without spin–orbit coupling. In our tests against measured gaps, it erred by 0.2 eV without bias for 29 common s–p semiconductors, where r²SCAN was 0.55 too low. mBJ averaged 0.7 too low for wide-gap insulators, 0.4 for empty d shells and 1.3 for copper(I). Open d shells can be far off. VASP gives the potential and its levels, and our own scripts find the band edges.", "caveats": ["The authors of mBJ fitted its two parameters to the measured band gaps of 23 solids, and this crystal may have been among them."]}, "values": {"band_gap_in_mBJ_in_eV": 6.39, "excess_of_the_least_direct_gap_over_the_band_gap_in_mBJ_in_eV": 0}, "structure": {"cell": {"a": 6.871, "b": 7.355, "c": 8.665, "beta": 127.03}, "sites": [["Sr", "4e", 0.1787, 0.1567, 0.2795], ["Se", "4e", 0.3085, 0.665, 0.1935], ["O", "4e", 0.1165, 0.6621, 0.6148], ["O", "4e", 0.1913, 0.5047, 0.2469], ["O", "4e", 0.3287, 0.6099, 0.0194], ["O", "4e", 0.4108, 0.2152, 0.1241]], "relaxed_in": "r²SCAN", "starting_structure": "a measured one from the Crystallography Open Database"}, "notes_on_the_results": {"notes": ["Band gap in mBJ, by VASP, on the structure that r²SCAN gave: 6.39 eV, direct, at Γ.", "The potential's strength c, which follows from the cell's mean of |∇ρ|/ρ, is 1.45. Becke and Johnson's own potential has c = 1.", "Band gap in r²SCAN itself, by our DFT code in the ground state: 4.67 eV, indirect, from the zone-boundary point k = (0.5, 0, 0) to Γ. Here k is in the reciprocal axes of the conventional cell."]}, "run_times": {"this_calculation": ["VASP, mBJ ground state and band-edge search (24 atoms, 36 k-points): 6.6 min on 16 vCPUs (Intel Xeon)."]}}